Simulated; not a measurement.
{"formula": "Zr6Ru5Pd", "space_group": "Immm", "property": "relaxed structure and formation energy", "method": {"name": "r²SCAN", "program": "dft", "known_error": "On alloys and other crystals with few anions or none in our tests, it missed measured formation enthalpies by 0.05 eV per atom and volumes by 1.5% on average. Its competing phases and elements may have used any of our builds. Put on one zero, their energies agreed within 0.13 meV per atom in nine of ten, but about one magnetic run in fifty ended in another state."}, "notes": ["A learned potential took the relaxation's first steps, and DFT finished it. No distortion of lower symmetry was looked for, except any that an order of spins or orbitals brings, so the crystal may be unstable against one.", "The hull is built from a list of measured and predicted phases of these elements, in the same method. Most of those were relaxed by a learned potential and then loosely by DFT, which in a few left the potential's cell as it was.", "In our tests the cohesive energies of 22 transition metals missed by 0.4 eV per atom on average, and a compound carries its elements' errors in proportion.", "The states at the Fermi level are averaged over about 0.1 eV.", "A label such as Zr1 counts that element's sites, in the structure's order.", "Our list of phases has no other structure of this formula, so none was compared."], "structure": {"cell": {"a": 4.633, "b": 6.529, "c": 13.889}, "sites": [["Zr", "4g", 0, 0.2454, 0], ["Zr", "8l", 0, 0.2517, 0.3315], ["Ru", "2b", 0, 0.5, 0.5], ["Ru", "4i", 0, 0, 0.1663], ["Ru", "4j", 0.5, 0, 0.333], ["Pd", "2c", 0.5, 0.5, 0]], "relaxed_in": "r²SCAN", "before_relaxation": {"source": "a calculated one from the Alexandria database", "space_group": "Immm", "cell": {"a": 4.669, "b": 6.549, "c": 13.975}, "sites": [["Zr", "4g", 0, 0.2458, 0], ["Zr", "8l", 0, 0.2517, 0.3316], ["Ru", "2b", 0, 0.5, 0.5], ["Ru", "4i", 0, 0, 0.1662], ["Ru", "4j", 0.5, 0, 0.333], ["Pd", "2c", 0.5, 0.5, 0]]}}, "values": {"formation_energy_eV_per_atom": -0.674, "energy_above_hull_meV_per_atom": 39, "cohesive_energy_eV_per_atom": 6.48, "band_gap_eV": 0.0, "states_at_fermi_level_per_eV_per_atom": 0.66, "unenhanced_sommerfeld_coefficient_mJ_per_K2_per_mol_of_atoms": 1.56, "density_g_per_cm3": 9.16, "volume_Å3_per_atom": 17.51, "magnetic_order": "none", "dimensions_of_bonding": 3, "is_polar": false, "nearest_neighbours_Å": {"Zr–Ru": 2.8, "Zr–Pd": 2.85}, "neighbours": {"Zr1": "6 Ru (2 at 2.81, 2 at 2.82 and 2 at 2.85 Å), 2 Pd at 2.85 Å and 6 Zr (1 at 3.21, 4 at 3.29 and 1 at 3.32 Å)", "Zr2": "7 Ru at 2.80 to 2.85 Å, 1 Pd at 2.86 Å and 6 Zr (3 at 3.24 and 3 at 3.29 Å)", "Ru1": "8 Zr (4 at 2.82 and 4 at 2.85 Å), 2 Pd at 3.26 Å and 4 Ru at 3.27 Å", "Ru2": "8 Zr (2 at 2.81, 2 at 2.82 and 4 at 2.83 Å) and 6 Ru (2 at 3.26 and 4 at 3.27 Å)", "Ru3": "8 Zr (2 at 2.80, 4 at 2.84 and 2 at 2.85 Å), 4 Ru (2 at 3.26 and 2 at 3.27 Å) and 2 Pd at 3.28 Å", "Pd": "8 Zr (4 at 2.85 and 4 at 2.86 Å) and 6 Ru (2 at 3.26 and 4 at 3.28 Å)"}, "lowest_mixture_of_other_formulas": [{"formula": "ZrRu", "space_group": "Pm-3m", "share_of_atoms": 0.833, "formation_energy_eV_per_atom": -0.72, "structure_is_from": "the Materials Project"}, {"formula": "ZrPd", "space_group": "Cmcm", "share_of_atoms": 0.167, "formation_energy_eV_per_atom": -0.68, "structure_is_from": "the Materials Project"}], "energy_above_that_mixture_meV_per_atom": 39}, "notes_on_the_results": {"notes": ["The formation energy is relative to ω-Zr (lower in r²SCAN than its usual form), hcp Ru and fcc Pd (ferromagnetic in r²SCAN, unlike the real metal; the moments lower that metal by about 10 meV per Pd atom).", "No lower state came from starting with parallel spins."]}, "run_times": {"relaxation_and_ground_state": ["The learned potential PET-MAD, first guess at the structure, which DFT may not use (12 atoms): 11 s on 4 vCPUs (Intel Xeon).", "r²SCAN single point, 4 runs (12 atoms): from 13 s (160 k-points, light settings) to 25 s (160 k-points, spin-polarised, light settings) on 4 vCPUs (Intel Xeon), summing to 79 s.", "r²SCAN single point (12 atoms, 432 k-points): 11 s on 16 vCPUs (Intel Xeon).", "r²SCAN relaxation (12 atoms, 200 k-points, 5 steps): 14 s on 16 vCPUs (Intel Xeon).", "r²SCAN single point with band energies (12 atoms, 192 k-points, bands at 175 k-points): 13 s on 16 vCPUs (AMD EPYC).", "Together these used 16 vCPU-minutes."]}}